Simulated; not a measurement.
{"formula": "Sc2GaAl", "space_group": "Pmma", "property": "optical response and colour of a metal", "method": {"name": "r²SCAN", "program": "dft", "known_error": "In our tests on 21 metals, its reflectance near 633 nm missed the measured one by 4 percentage points in the median, but by 19 to 28 in copper, TiN and AuAl₂, and in an earlier test by 38 in VN."}, "notes": ["The spectrum is that of independent particles, without local fields or spin–orbit coupling. The free electrons' damping isn't calculated, but taken as 0.1 eV. The transitions between bands are smeared by 0.1 eV, and their lifetimes, which would smooth peaks and dips, are left out.", "A reflectance is a flat surface's at normal incidence, and the colour is that of its mirror reflection in daylight. They and ε are means over polarisations. The film is free-standing and has that mean ε, and the sunlight is AM1.5G. The sphere is far smaller than the wavelength, and a value for a range is a mean over photon energy.", "The lowest plasmon is taken as the first energy at which ε₁ rises through zero with an ε₂ under 2, or under 5 if that zero is sharp. The strongest peak of energy loss can lie far higher. Over 8 eV ε₁ often grazes zero, so the plasmon can be many eV wide, and another zero could have counted. Its energy hasn't been tested against measurement."], "values": {"unscreened_plasma_energy_of_free_electrons_eV": 3.55, "least_unscreened_plasma_energy_over_polarisations_eV": 3.42, "polarisation_of_plasmon_and_onset": "none, as they are those of the mean ε", "lowest_plasmon_eV": 14.44, "interband_onset_eV": null, "reflectance_percent": {"450 nm": 57, "550 nm": 59, "633 nm": 61, "650 nm": 61}, "permittivity_at_633_nm": {"ε1": -2.4, "ε2": 29}, "interband_ε2": {"0.5 eV": 12, "0.75 eV": 16, "1 eV": 21, "1.25 eV": 29, "1.5 eV": 42, "2 eV": 28, "3 eV": 14, "5 eV": 7.3}, "plasmonic_quality_−ε1/ε2_at_633_nm": 0.08, "colour_CIELAB": {"L*": 82, "a*": 0, "b*": 2, "C*": 2}, "sunlight_absorbed_by_an_opaque_piece_percent": 42, "daylight_through_a_10_nm_film_percent": 18, "width_of_hyperbolic_range_eV": 0.0, "absorption_of_a_small_sphere_in_water_um2_per_um3": {"400 to 700 nm": 13, "700 to 1350 nm": 3.0}, "mean_interband_ε2_from_800_to_2500_nm": 24}, "structure": {"cell": {"a": 4.739, "b": 3.368, "c": 9.478}, "sites": [["Sc", "2e", 0.25, 0, 0.122], ["Sc", "2e", 0.25, 0, 0.6297], ["Ga", "2f", 0.25, 0.5, 0.8732], ["Al", "2f", 0.25, 0.5, 0.3793]], "relaxed_in": "r²SCAN", "starting_structure": "a calculated one from the Alexandria database"}, "ground_state": {"method": "r²SCAN", "program": "dft", "energy_above_hull_meV_per_atom": 54, "magnetic_order": "none"}, "notes_on_the_results": {"notes": ["The free electrons' plasma energy is 3.55 eV (3.7 along a, 3.5 along b and 3.4 along c). The mean ε₁ first rises through zero at 0.59 eV, but with an ε₂ of 20 that is too damped to count as a plasmon. The lowest zero that is sharp, or has little loss, is the plasmon at 14.44 eV.", "Up to 8 eV, the mean ε₂ of the transitions between bands has local peaks of 42 at 1.5 eV and 12 at 6.0 eV. It is already over 1 at 0.3 eV, the lowest energy that is looked at, so no onset is given. A clear window, in which it stays under 1 just above the plasmon, is looked for only where the plasmon lies under 5 eV.", "The absorption of a small sphere of it in water has no strong, clear peak between 0.5 and 5 eV, but rises to 65 μm² per μm³ by 5 eV. The sphere's plasmon needs ε₁ near −3.5 and a small ε₂.", "From 5.39 eV to 5.49 eV, ε₁ is negative for one polarisation and positive for another, and that is the widest of several such stretches. But to count as hyperbolic it has to be larger in size than ε₂ in both, and no such range is 0.05 eV wide. Within that stretch it comes nearest at 5.47 eV, where ε is 0.12 + 7.1i along a, −0.09 + 7.1i along b and 0.09 + 7.7i along c."]}, "run_times": {"this_property": ["r²SCAN single point with independent-particle optics (8 atoms, 420 k-points, 210-point k-mesh for the optics, 105 bands, k·p interpolation between the k-points): 91 s on 4 vCPUs (AMD EPYC)."]}}